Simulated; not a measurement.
{"formula": "NiCu3", "space_group": "Pmmm", "property": "Bader charges", "method": {"name": "r²SCAN, with Bader's analysis of the density", "program": "our DFT code", "known_error": "In our tests on over 100 crystals, our DFT code's and VASP's mean charges of an element differed by 0.01 e in the median, and by about 0.3 e at most, in perchlorates, where our DFT code's match a calculation with all the electrons."}, "notes": ["A Bader charge is not an oxidation state: in a salt it's usually smaller, and in an alloy it also counts how the atoms share the space.", "Our own script averages the atoms' charges, and gives any maximum of the density on a bond between two like atoms of a non-metal or metalloid to those atoms.", "Electrons between the atoms, as in an electride, count as an atom's unless the density has a maximum there."], "structure": {"cell": {"a": 2.513, "b": 3.518, "c": 5.034}, "sites": [["Ni", "1a", 0, 0, 0], ["Cu", "1c", 0, 0, 0.5], ["Cu", "2t", 0.5, 0.5, 0.2463]], "relaxed_in": "r²SCAN", "starting_structure": "a calculated one from the Alexandria database"}, "values": {"mean_charges_e": {"Ni": -0.07, "Cu": 0.02}, "mean_basin_volumes_Å3": {"Ni": 11.3, "Cu": 11.1}}, "ground_state": {"method": "r²SCAN", "program": "our DFT code", "energy_above_hull_meV_per_atom": 29, "magnetic_order": "none"}, "run_times": {"this_property": ["Our DFT code, r²SCAN single point with Bader charges (4 atoms, 4,760 k-points): 37 s on 4 vCPUs (AMD EPYC)."]}}